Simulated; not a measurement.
{"formula": "CrMn6SnN2", "space_group": "P4/mmm", "property": "plasma frequency and Fermi velocity", "method": {"name": "r²SCAN", "program": "The DFT code and BoltzTraP2 26.3.1", "known_error": "In our tests on 28 metals, its plasma frequencies missed the measured ones by 13% in the median and were mostly too high, most of all in the magnets Fe and FeSn, at 1.7 and 2.6 times the measured."}, "notes": ["BoltzTraP2 interpolated the bands from 1793 irreducible k-points. The sums over the Fermi surface are at 300 K, without spin–orbit coupling, averaged over magnetic domains. The plasma frequency is Drude's, unscreened. All electrons are taken to have one mean free path λ, which isn't calculated. Correlations that make electrons heavier are left out.", "These are the figures of the magnetic order that is given, and can change much with that order.", "The remaining notes are on the crystal's structure and ground state.", "r²SCAN can give a metal moments that are too large, or that the real one lacks, and can choose the wrong order.", "r²SCAN's large moments on Mn made several metals' volumes over 5% too large in our tests."], "caution": "The crystal's structure or ground state is in some doubt; see the notes after the results.", "structure": {"cell": {"a": 4.074, "c": 7.934}, "sites": [["Cr", "1a", 0, 0, 0], ["Mn", "1b", 0, 0, 0.5], ["Mn", "1c", 0.5, 0.5, 0], ["Mn", "4i", 0, 0.5, 0.243], ["Sn", "1d", 0.5, 0.5, 0.5], ["N", "2g", 0, 0, 0.2498]], "relaxed_in": "r²SCAN", "starting_structure": "a calculated one, made by putting other elements into a structure from the Materials Project or the Crystallography Open Database and relaxing it with the learned potential PET-OMat"}, "values": {"plasma_frequency_eV": 2.91, "rms_fermi_velocity_1e5_m_per_s": 3.12, "resistivity_times_mean_free_path_1e-16_ohm_m2": 19.7, "lowest_plasma_frequency_eV": 2.44, "highest_plasma_frequency_eV": 3.12, "resistivity_times_mean_free_path_along_best_axis_1e-16_ohm_m2": 17.8, "resistivity_times_mean_free_path_along_worst_axis_1e-16_ohm_m2": 24.9, "spin_polarisation_of_current_percent": 26}, "ground_state": {"method": "r²SCAN", "program": "dft", "energy_above_hull_meV_per_atom": 37, "magnetic_order": "ferrimagnetic"}, "notes_on_the_results": {"notes": ["The plasma frequency is 3.12 eV in the ab plane and 2.44 along c, with a root mean square of 2.91.", "The resistivity times λ is 17.8 × 10⁻¹⁶ Ω m² in the ab plane and 24.9 along c, with a harmonic mean of 19.7.", "The mean plasma frequency is 2.31 eV for the majority spin and 1.77 eV for the minority spin, which add in squares. In these sums the two spins have 0.20 and 0.24 states per eV and atom, with root-mean-square velocities of 3.69 and 2.56 × 10⁵ m/s. With one relaxation time, the current's spin polarisation is 26%, in favour of the majority spin.", "The remaining notes are on the crystal's structure and ground state.", "In its magnetic order, a distortion strains the crystal by up to 1.4% and shifts atoms by up to 0.06 Å, which is averaged out in the structure that is given."]}, "run_times": {"this_property": ["r²SCAN single point with band energies, 9 runs (10 atoms, 648 k-points, spin-polarised): from 19 s (bands at 272 k-points) to 34 s (bands at 320 k-points) on 16 vCPUs (AMD EPYC), summing to 4.1 min.", "BoltzTraP2, band interpolation and Boltzmann transport, 4 runs (10 atoms): from 6 s (13 bands, 107 irreducible k-points) to 23 s (13 bands, 1,793 irreducible k-points) on 4 vCPUs (Intel Xeon), summing to 53 s.", "Together these used 70 vCPU-minutes."]}}